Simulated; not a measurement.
{"formula": "NiGa2TeO6", "space_group": "C2/c", "property": "lattice thermal conductivity", "of": {"temperature_K": 300}, "method": {"name": "the phonons' Boltzmann equation with three-phonon, four-phonon and isotope scattering but none by spins, and wave-like tunnelling between branches, on forces from r²SCAN+U", "program": "The DFT code, phono3py 4.13 and FourPhonon 1.3, with our own scripts for the force constants", "known_error": "In our test of r²SCAN near 300 K on 44 crystals that are bonded in three dimensions, it lay typically 13% above single crystals' measured values and 50% above polycrystals', and one in ten was off by a factor of 2. None of those was a metal or a magnet, or held hydrogen."}, "notes": ["The crystal is taken as perfectly ordered, and any mixing of its elements on one kind of site, as in a solid solution, would usually lower the conductivity, and greatly if their masses differ widely.", "The conductivity is a mean over directions, for the perfect lattice as it is at 0 K, whether or not that survives to this temperature.", "The force constants were fitted to the forces in 36 randomly displaced supercells, with Born charges found by perturbation theory with PBEsol+U, on the crystal as relaxed in that, with a U of 6.2 eV on Ni.", "The strongest bonds set the cubic forces' share, which says little of a loosely held atom.", "The carriers' medians are weighted by the heat that each mode carries, and that of the free path needn't be the product of the other two. These medians follow whichever modes still carry the heat, so more scattering can raise them.", "Branches are counted from the lowest at each wavevector.", "The phonons' mesh has 350 wavevectors, and a listed mode's share of the heat is that of all its equivalent wavevectors together. The modes nearest Γ also stand for the longer waves that the mesh misses, so their shares, and those of the lowest frequencies, depend on the mesh.", "Tunnelling between branches is in the conductivity, and is left out of the shares of the heat and of the medians.", "An element's sites are numbered in the order in which the structure lists them.", "The heat capacity and the diffusivity too are the vibrations' alone.", "Wavevectors q are in the reciprocal axes of the conventional cell.", "The values leave out spin–orbit coupling.", "The remaining notes are on the crystal's structure and ground state.", "In our tests on oxides of divalent Mn or Ni, the gap in r²SCAN with a U was mostly too narrow, by up to 1.8 eV.", "r²SCAN+U can choose the wrong magnetic order, or give one to a crystal that really has none."], "structure": {"cell": {"a": 10.397, "b": 8.547, "c": 5.471, "beta": 102.75}, "sites": [["Ni", "4e", 0, 0.0897, 0.25], ["Ga", "8f", 0.2136, 0.4002, 0.2669], ["Te", "4e", 0, 0.7159, 0.25], ["O", "8f", 0.0991, 0.1067, 0.638], ["O", "8f", 0.1169, 0.2355, 0.1027], ["O", "8f", 0.1661, 0.4288, 0.5644]], "relaxed_in": "r²SCAN+U (U = 2.4 eV on Ni)", "starting_structure": "a calculated one from the Alexandria database"}, "values": {"conductivity_W_per_m_K": 7.7, "conductivity_by_axis_W_per_m_K": {"a": 6.6, "b": 6.3, "c": 10}, "isotopically_pure_conductivity_W_per_m_K": 7.8, "conductivity_in_100_nm_grains_W_per_m_K": 4.8, "conductivity_by_axis_within_one_100_nm_grain_W_per_m_K": {"a": 3.9, "b": 3.8, "c": 6.6}, "frequency_below_which_heat_is_carried_in_100_nm_grains_cm-1": {"50%": 74, "90%": 200}, "percent_of_heat_by_the_lowest_three_branches_in_100_nm_grains": 64, "lattice_thermal_diffusivity_mm2_per_s": 2.9, "isochoric_heat_capacity_MJ_per_m3_K": 2.67, "heat_carriers": {"median_free_path_nm": 54, "median_speed_km_per_s": 2.8, "median_lifetime_ps": 16, "percent_of_heat_capacity_that_carries_half_the_heat": 0.74}, "frequency_below_which_heat_is_carried_cm-1": {"50%": 55, "90%": 146}, "percent_of_heat_by_frequency_cm-1": {"0 to 25": 7, "25 to 50": 33, "50 to 75": 27, "75 to 100": 13, "100 to 125": 6, "125 to 150": 4, "150 to 175": 2, "175 to 200": 1, "200 to 225": 1, "over 225": 5}, "percent_of_heat_by_branch": {"1": 27, "2": 30, "3": 19, "4": 4, "5": 2, "6": 3, "7 to 60": 15}, "modes_that_carry_the_most_heat": [{"branch": 3, "at": "q = (1/5, 0, 0)", "equivalent_wavevectors": 2, "frequency_cm-1": 37, "speed_km_per_s": 5.4, "lifetime_ps": 61, "percent_of_heat": 3.5}, {"branch": 2, "at": "q = (1/5, 0, 0)", "equivalent_wavevectors": 2, "frequency_cm-1": 21, "speed_km_per_s": 3.3, "lifetime_ps": 140, "percent_of_heat": 3.1}, {"branch": 3, "at": "q = (1/5, 1/5, 0)", "equivalent_wavevectors": 4, "frequency_cm-1": 54, "speed_km_per_s": 4.9, "lifetime_ps": 26, "percent_of_heat": 2.7}, {"branch": 2, "at": "q = (0, 1/5, 0)", "equivalent_wavevectors": 2, "frequency_cm-1": 27, "speed_km_per_s": 3.4, "lifetime_ps": 90, "percent_of_heat": 2.6}, {"branch": 1, "at": "q = (0, 0, 1/7)", "equivalent_wavevectors": 2, "frequency_cm-1": 26, "speed_km_per_s": 3.0, "lifetime_ps": 89, "percent_of_heat": 2.3}, {"branch": 3, "at": "q = (0, 1/5, 0)", "equivalent_wavevectors": 2, "frequency_cm-1": 38, "speed_km_per_s": 4.7, "lifetime_ps": 40, "percent_of_heat": 2.3}, {"branch": 2, "at": "q = (0, 0, 1/7)", "equivalent_wavevectors": 2, "frequency_cm-1": 29, "speed_km_per_s": 3.2, "lifetime_ps": 72, "percent_of_heat": 2.1}, {"branch": 2, "at": "q = (1/5, 1/5, 0)", "equivalent_wavevectors": 4, "frequency_cm-1": 33, "speed_km_per_s": 3.1, "lifetime_ps": 47, "percent_of_heat": 1.9}], "heat_capacity_weighted_anharmonic_linewidth_percent_of_frequency": 1.8, "cubic_forces_at_classical_thermal_displacements_percent_of_harmonic": 15, "four_phonon_percent_of_heat_carrying_phonons_scattering": 5, "tunnelling_percent_of_conductivity": 5}, "ground_state": {"method": "r²SCAN+U", "program": "dft", "energy_above_hull_meV_per_atom": 57, "magnetic_order": "antiferromagnetic"}, "notes_on_the_results": {"notes": ["The forces are those of the antiferromagnetic state that was calculated, at 0 K. Its spins then have less symmetry than the crystal, so the fit averages the force constants over their domains, and misses the harmonic forces by 0.5%. Heat that the spins carry is left out, and so is their scattering of phonons. That scattering would lower the lattice's part, above all where the spins are disordered. In our test at 300 K, MnF₂, MnO and MnTe, and NiO and Fe₂O₃ with a U, came out at 0.7 to 1.4 times their measured conductivities, but Cr₂O₃ at 3.4 times.", "The conductivity would be 6% higher without four-phonon scattering, and unchanged in the relaxation-time approximation.", "Our own correction for the longest sound waves, which phono3py's mesh samples poorly, gives 15% of the conductivity.", "The grains' walls are taken to scatter every phonon. The conductivity in grains includes 0.38 W/(m K) of tunnelling, which was calculated again with the walls' scattering added to the modes' widths. The values by axis within one grain include tunnelling.", "Tunnelling isn't calculated again for the mean values without four-phonon scattering and with one isotope of each element, but is held at 0.38 W/(m K).", "By the fitted force constants, the lowest optical mode at Γ is 78 cm⁻¹, with 58% of its kinetic energy on Ga, 22% on O (10% on O3) and 16% on Te; and the lowest mode of the waves that double the cell, at q = (1/2, 1/2, 0), is 47 cm⁻¹, with 37% of its kinetic energy on Ga, 26% on Te, 22% on O and 15% on Ni. A mode can be low because its atoms are heavy, so these shares needn't show which atom is held most loosely.", "A separate calculation of its harmonic spectrum, by frozen waves, found no imaginary mode at its own wavevectors."]}, "run_times": {"this_property": ["Drawing of randomly displaced supercells: 3 s on 4 vCPUs (Intel Xeon).", "r²SCAN+U single point, 40 runs (spin-polarised): from 27 s (120 atoms, 2 k-points) to 4.5 min (200 atoms, 4 k-points) on 16 vCPUs, summing to 77 min.", "PBEsol+U single point, 2 runs (40 atoms, spin-polarised): 10 s (24 k-points) and 54 s (96 k-points) on 16 vCPUs (Intel Xeon).", "PBEsol+U relaxation (40 atoms, 24 k-points, spin-polarised, 8 steps): 34 s on 16 vCPUs (Intel Xeon).", "PBEsol+U single point with band energies, 4 runs (40 atoms, 96 k-points, spin-polarised): from 49 s (bands at 84 k-points) to 97 s (bands at 107 k-points) on 16 vCPUs, summing to 4.2 min.", "PBEsol+U DFPT permittivity and Born charges with their ground state (40 atoms, 36 k-points, further k-points of its own for the field's response, spin-polarised): 4.8 min on 16 vCPUs (Intel Xeon).", "phono3py and FourPhonon, phonon Boltzmann transport with three-phonon scattering and randomly sampled four-phonon processes, after a fit of force constants to given forces (20 atoms, 350 three-phonon q-points): 4.8 min on 16 vCPUs (AMD EPYC).", "Together these used 25 vCPU-hours."]}}